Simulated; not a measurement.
{"material": "Pm-3m TiRe(100) on Fm-3m HoTe(100)", "family": "joints between two conductors", "design": {"substrate": "HoTe", "film": "TiRe", "fit": 1}, "method": "One abrupt interface between two stoichiometric slabs in vacuum, at 0 K, with the film strained to the substrate. Indices are on the axes of each space group's standard setting. Each crystal was relaxed beforehand in r²SCAN+rVV10 in VASP. The learned potential PET-MAD ranked its faces and endings, and with D3 chose the arrangement, and but for magnetic metals and some other magnets set the film's thinning and inner displacements and each slab's far face, which DFT holds as they are. r²SCAN+rVV10 in our DFT code (PAW, 480 eV, dipole correction) relaxed up to 6 Å on each side of the interface, and the same atoms of each slab alone, for up to three pairs of endings. The values are those of the pair with the highest work of separation less the cost of its two cuts, which is the potential's less what the bare slabs gain in DFT.", "check_against_measurements": {"summary": "The works were compared with published values for 30 pairs. The 6 pairs of solid elements, whose values rest on estimated surface energies, were 0.27 J/m² off (root mean square), but the 24 of a metal on a carbide, nitride or boride, mostly measured as liquid drops and then raised by 28% (the median by which the solid metals' calculated surface energies exceed their liquids' measured surface tensions), were 1.3 J/m² too high on average, and their differences hardly beat predicting none (1.15 against 1.26 J/m²). The work functions of 41 faces, nearly all of elements, were 0.31 eV off, and 0.11 eV too low on average. Works between other compounds, and the distance, are unchecked. About a fifth of the library was added after this comparison: most of its magnets, ordered alloys and semimetals, every crystal of over 24 atoms, and those with Pr, Nd or a noble gas.", "properties": {"work of separation": {"bar": "missed, with an error in a change of 1.18 J/m², against a bar of 0.45 and 1.44 for predicting no change", "least_change_taken_as_resolved": "1.45 J/m²"}, "contact potential": {"bar": "missed, with an error in a change of 0.41 eV, against a bar of 0.30 and 0.82 for predicting no change", "least_change_taken_as_resolved": "0.45 eV"}}}, "known_limit": "Where our DFT code holds a lanthanide's 4f shell in the core, it uses pslibrary's PAW files with an added f projector. That projector was set by agreement with VASP, so a repeat in VASP isn't wholly independent.", "warnings": ["The 4f electrons of Ho are held in the core, as for a trivalent atom, by pslibrary's PAW files with an added f projector that was set by agreement with VASP.", "Nothing tests how far the two crystals would react in time, or whether this interface could be grown. Other faces, endings or oxygen contents can give very different values."], "substrate": {"formula": "HoTe", "space_group": "Fm-3m", "lattice_lengths_A": [6.089, 6.089, 6.089], "face": "(100)", "cells_in_the_ending": 1, "outer_planes_before_relaxing": "HoTe, HoTe at 3.0 Å", "on_the_relaxed_bare_face": "each element's outermost atom lies at a depth of 0.0 Å for Te and 0.7 Å for Ho", "bare_work_function_eV": 3.33}, "film": {"formula": "TiRe", "space_group": "Pm-3m", "lattice_lengths_A": [3.097, 3.097, 3.097], "face": "(100)", "cells_in_the_ending": 1, "outer_planes_before_relaxing": "Re, Ti at 1.5 Å", "on_the_relaxed_bare_face": "each element's outermost atom lies at a depth of 0.0 Å for Re and 1.6 Å for Ti", "note": "The lattice lengths are the unstrained crystal's, and the bare levels the strained film's.", "bare_work_function_eV": 4.68}, "fit": "2 cells of TiRe(100) on 1 of HoTe(100), with [01-1] along [011], in 18.5 Å² and 24 atoms; the film is strained by −1.7% and −1.7% in the plane and +2.1% along its normal", "values": {"work_of_separation_J_per_m2": 3.01, "shortest_distance_across_A": 2.77, "contact_potential_eV": 1.34}, "standard_errors": {}, "definitions": {"work_of_separation_J_per_m2": "The energy to part the interface into two relaxed slabs, with the film still strained.", "shortest_distance_across_A": "The shortest distance between an atom of the substrate and one of the film.", "contact_potential_eV": "The film's work function less the substrate's, on the bare faces that join."}, "search": ["the learned potential PET-MAD, with D3's dispersion, relaxed 32 placings of 2 pairs of endings, and has a work of separation of 3.01 J/m² for this one", "HoTe ends, before relaxing and in one cell of its face, in HoTe, HoTe at 3.0 Å", "TiRe ends, before relaxing and in one cell of its face, in Re, Ti at 1.5 Å", "the potential has no spin, and was given Y in place of Ho"], "other_endings": ["in the same DFT with TiRe ending in Ti, Re at 1.5 Å, which ranks 1.40 J/m² behind: contact potential +0.31 eV and work of separation 1.88 J/m², with a bare work function of 3.65 eV for TiRe and Ti–Te nearest across (its joined cell's furthest atom, of Te, moved 0.38 Å; less sure, for a slab that may have changed form)"], "bonding": "shortest distance across 2.77 Å (Re–Te, the film's atom first); contacts within 1.17 times their covalent radii and 0.7 Å of both atoms' shortest: Re–Te 21.6 per nm² at 2.77 Å, Re–Ho 21.6 per nm² at 2.98 Å, Ti–Te 5.4 per nm² at 3.32 Å, Ti–Ho 5.4 per nm² at 3.59 Å", "structure": {"cell_A": [[4.305, 0.0, 0.0], [0.0, 4.305, 0.0], [0.0, 0.0, 35.84]], "symbols": "Ho Te Ho Te Ho Te Ho Te Ti Re Ti Re Ti Re Ti Re Ti Re Ti Re Ti Re Ti Re", "substrate_atoms": 8, "positions_from_the_learned_potential_A": [[2.16, 2.12, 7.38], [0.01, 4.27, 6.69], [0.01, 4.27, 9.8], [2.16, 2.12, 10.34], [2.17, 2.15, 13.51], [0.02, 4.3, 13.04], [0.04, 0.02, 16.16], [2.19, 2.17, 16.57], [0.04, 0.02, 29.15], [0.04, 2.18, 27.74], [0.04, 0.03, 26.1], [0.04, 2.18, 24.54], [0.04, 0.02, 22.96], [0.04, 2.18, 21.39], [0.04, 0.03, 19.77], [0.04, 2.18, 18.27], [2.2, 2.18, 29.15], [2.2, 0.02, 27.74], [2.2, 2.18, 26.1], [2.2, 0.02, 24.54], [2.2, 2.18, 22.97], [2.19, 0.02, 21.39], [2.19, 2.18, 19.86], [2.2, 0.02, 18.27]], "relaxed_positions_A": [[2.16, 2.12, 7.38], [0.01, 4.27, 6.69], [0.01, 4.27, 9.8], [2.16, 2.12, 10.34], [2.17, 2.14, 13.37], [0.02, 4.29, 13.05], [0.04, 0.01, 16.16], [2.19, 2.17, 16.48], [0.04, 0.02, 29.11], [0.04, 2.17, 27.69], [0.04, 0.02, 26.05], [0.04, 2.17, 24.49], [0.04, 0.02, 22.91], [0.04, 2.17, 21.35], [0.04, 0.02, 19.76], [0.04, 2.17, 18.22], [2.19, 2.17, 29.11], [2.19, 0.02, 27.69], [2.19, 2.17, 26.05], [2.19, 0.02, 24.49], [2.19, 2.17, 22.91], [2.19, 0.02, 21.35], [2.19, 2.17, 19.8], [2.19, 0.02, 18.22]], "largest_force_eV_per_A": 0.046}, "run_times": ["structure search with the learned potential PET-MAD and D3 (24 atoms): 108 s on 16 vCPUs (AMD EPYC).", "r²SCAN+rVV10 relaxation of a slab in our DFT code, 5 runs (8 to 24 atoms): 20 to 51 s each on 16 vCPUs (AMD EPYC, Intel Xeon).", "r²SCAN+rVV10 single point of a slab in our DFT code, 5 runs (8 to 24 atoms): 7 to 67 s each on 16 vCPUs (AMD EPYC, Intel Xeon)."]}